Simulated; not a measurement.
{"formula": "Ba5Si8O21", "space_group": "C2/c", "property": "Seebeck coefficient against doping and temperature", "of": {"carriers": "holes"}, "method": {"name": "Boltzmann equation at a constant relaxation time, on r²SCAN's bands with spin–orbit coupling", "program": "The DFT code and BoltzTraP2 26.3.1", "known_error": "In our only tests with gaps over 1 eV in r²SCAN, on three oxides and TiCoSb, whose gaps reach 2.2 eV, it fell short of all 14 measured coefficients, typically by a third. Our checks add no k-points between the lines that a note describes, so a value can occasionally be off by several times what they show, above all where many bands cross near an edge, as in a supercell."}, "notes": ["Each mass is that of one parabolic band with as many holes and the same conductivity or Seebeck coefficient.", "The values without an axis are for grains of all orientations side by side. In so low a symmetry the axes are the conductivity's principal ones, which are found anew at each doping and temperature.", "While one sign of carrier conducts, the coefficient depends on how the relaxation time changes with energy, and not on its length. The second set of values has scattering in proportion to the density of states, which in doped crystals missed measurements by more, nearly always falling short, and sometimes had the wrong sign.", "Doping only moves the Fermi level in the static crystal's bands, which is crude at 10²¹ per cm³. Phonon drag and polarons are left out, and whether the crystal can be so doped or so heated isn't calculated.", "The remaining notes are on the crystal's structure and ground state.", "The gap in r²SCAN is typically 20 to 30% too narrow, by our tests."], "caution": "Some of these results are doubtful; see the notes after them.", "values": {"net_doping_per_cm3": [1e+18, 1e+19, 1e+20, 1e+21], "seebeck_coefficient_microvolt_per_K": {"300 K": [703, 504, 305, 104], "600 K": [780, 582, 384, 193], "900 K": [824, 626, 428, 233]}, "seebeck_coefficient_with_scattering_by_density_of_states_microvolt_per_K": {"300 K": [691, 493, 294, 102], "600 K": [799, 601, 404, 220], "900 K": [846, 647, 449, 254]}, "seebeck_coefficient_by_axis_microvolt_per_K": {"best conducting": {"300 K": [697, 499, 299, 88], "600 K": [750, 552, 353, 156], "900 K": [796, 598, 400, null]}, "second": {"300 K": [734, 535, 338, 163], "600 K": [837, 639, 441, 247], "900 K": [855, 657, 458, null]}, "third": {"300 K": [661, 462, 262, null], "600 K": [null, null, null, null], "900 K": [null, null, null, null]}}, "conductivity_over_relaxation_time_1e18_per_ohm_m_s": {"300 K": [0.00034, 0.0034, 0.032, 0.23], "600 K": [0.0002, 0.002, 0.02, 0.17], "900 K": [0.00017, 0.0017, 0.017, 0.16]}, "conductivity_over_relaxation_time_by_axis_1e18_per_ohm_m_s": {"best conducting": {"300 K": [0.0007, 0.007, 0.067, 0.47], "600 K": [0.00035, 0.0035, 0.035, 0.28], "900 K": [0.00026, 0.0026, 0.026, 0.23]}, "second": {"300 K": [0.00023, 0.0023, 0.023, 0.17], "600 K": [0.00021, 0.0021, 0.021, 0.22], "900 K": [0.00023, 0.0023, 0.023, 0.23]}, "third": {"300 K": [8e-05, 0.00079, 0.0074, null], "600 K": [null, null, null, null], "900 K": [null, null, null, null]}}, "fermi_level_below_the_valence_band_top_eV": {"300 K": [-0.18, -0.12, -0.06, 0.0], "600 K": [-0.4, -0.28, -0.16, -0.03], "900 K": [-0.62, -0.45, -0.27, -0.07]}, "conductivity_mass_in_electron_masses": {"300 K": [84, 84, 87, 120], "600 K": [140, 140, 140, 160], "900 K": [170, 170, 170, 180]}, "seebeck_mass_in_electron_masses": {"300 K": [5.1, 5.0, 4.9, 3.8], "600 K": [4.6, 4.6, 4.6, 4.5], "900 K": [4.3, 4.3, 4.3, 4.2]}, "highest_power_factor_over_relaxation_time_1e10_W_per_m_K2_s": {"300 K": 0.39, "600 K": 0.65, "900 K": 0.87}, "doping_at_that_power_factor_per_cm3": {"300 K": 3e+20, "600 K": 1e+21, "900 K": 1e+21}, "seebeck_coefficient_at_that_power_factor_microvolt_per_K": {"300 K": 201, "600 K": 193, "900 K": 233}, "gap_of_these_bands_eV": 5.22}, "structure": {"cell": {"a": 32.902, "b": 4.706, "c": 13.919, "beta": 98.02}, "sites": [["Ba", "4a", 0, 0, 0], ["Ba", "8f", 0.1119, 0.4835, 0.4445], ["Ba", "8f", 0.2181, 0.02, 0.8836], ["Si", "8f", 0.0494, 0.0774, 0.777], ["Si", "8f", 0.0714, 0.4271, 0.1608], ["Si", "8f", 0.1651, 0.4393, 0.209], ["Si", "8f", 0.193, 0.0592, 0.6012], ["O", "4e", 0, 0.9452, 0.25], ["O", "8f", 0.0435, 0.5032, 0.0624], ["O", "8f", 0.0627, 0.4083, 0.7598], ["O", "8f", 0.0649, 0.0086, 0.3859], ["O", "8f", 0.0676, 0.0921, 0.1896], ["O", "8f", 0.1194, 0.4802, 0.1466], ["O", "8f", 0.1599, -0.0234, 0.0062], ["O", "8f", 0.1677, 0.5139, 0.3204], ["O", "8f", 0.18, 0.1109, 0.1971], ["O", "8f", 0.1957, 0.3882, 0.6458], ["O", "8f", 0.2388, -0.0089, 0.581]], "relaxed_in": "r²SCAN", "starting_structure": "a measured one from the Crystallography Open Database"}, "ground_state": {"method": "r²SCAN", "program": "dft", "energy_above_hull_meV_per_atom": 4, "magnetic_order": "none"}, "notes_on_the_results": {"notes": ["The holes are so heavy that they may hop rather than move in bands, which the calculation assumes.", "The bands have a gap of 5.22 eV, against a gap of 5.22 eV without spin–orbit coupling.", "The sums count the calculated bands' states within 1.2 eV of the band edges, with BoltzTraP2's limit on the Fermi function's argument (fd._FD_XMAX) set to 60. For the second set, our script finds the mean squared velocity at each energy in bins of 0.005 meV, on up to eight randomly shifted k-meshes.", "BoltzTraP2 interpolated the bands from 329 k-points that symmetry leaves distinct, and misses further points near the edges by about 1 meV. The crystal's lattice planes lie up to 16.3 Å apart, so each k-point near a band edge was put on a line of 16 across the zone, at right angles to those planes. As a check, the sums were repeated with lines of half as many, and with a Fourier series that is smoother from one line to the next, each time with other random shifts. That changes the given tables of Seebeck coefficients and conductivities by 5% or less, with a coefficient's size taken as at least 86 μV/K and at most 500. Any that it changes by over 5%, or doesn't give, is null, as is an axis's coefficient wherever its conductivity is. So is any mass or power factor that rests on one, or itself changes by over 10%, or whose best doping isn't settled.", "The highest power factor is sought among the dopings of 10¹⁷ to 10²¹ per cm³ that give the coefficient the carriers' own sign, and leave the Fermi level within 0.5 eV of the gap. At 600 and 900 K it is still rising at one of those limits."]}, "run_times": {"this_property": ["r²SCAN+SOC single point with band energies, 3 runs (68 atoms, 10 k-points): from 63 s (bands at 14 k-points) to 4.2 min (bands at 49 k-points) on 16 vCPUs, summing to 8.9 min.", "r²SCAN+SOC single point with band energies, 3 runs (68 atoms, 10 k-points): from 5.8 min (bands at 82 k-points) to 9.9 min (bands at 81 k-points) on 16 vCPUs (Intel Xeon), summing to 23 min.", "BoltzTraP2, band interpolation and Boltzmann transport, 3 runs (68 atoms, 45 bands): from 25 s (169 irreducible k-points) to 34 s (329 irreducible k-points) on 4 vCPUs (Intel Xeon), summing to 91 s.", "Together these used 8.7 vCPU-hours."]}}